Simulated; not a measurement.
{"formula": "Ti3MnRu4", "space_group": "P4/mmm", "property": "orbital make-up of the electronic states", "method": {"name": "r²SCAN, with Löwdin's projections of the states", "program": "our DFT code", "known_error": "In our tests on 61 crystals, our DFT code and VASP agreed within 0.05 eV on a centre and 1 point on a share nine times in ten, but another choice of orbitals often changes a share by 10 to 60% of itself, and typically moves a centre by 0.1 eV, or by 0.3 for an early metal's d and 0.7 for a metal's p."}, "notes": ["Our DFT code projects the states on free atoms' orbitals, made orthogonal by Löwdin's method, and our own script averages over energy, so counts and shares are approximate.", "A shell's centre is the mean energy of the middle 80% of its filled states, over all its element's atoms, and its marks are the means around their 10% and 90% points. Its count includes its share of the bonds, so a formally empty shell has one too.", "Energies are from the Fermi level, and states are counted down to −12 eV, or −17 for Ti 3d. A shell may have gaps between its marks, so its centre is a mean and needn't be a level. Weight in a distant band can pull a mark far out, and the centre too.", "Densities of states are of both spins, and are converged to about 5%, except beside narrow peaks and in dips. Those at the Fermi level are averaged over about 0.1 eV, so beside a steep edge they take in its tail.", "The rest of the states lies in shells that aren't named, such as most elements' outer s, or in no orbital, as between the atoms. Most metals' empty p shells aren't projected on, so their neighbours' counts and shares take in part of that weight.", "The remaining notes are on the crystal's structure and ground state.", "A non-collinear magnetic order, of which none was calculated, may be lower.", "r²SCAN can give a metal moments that are too large, or that the real one lacks, and can choose the wrong order."], "caution": "The crystal's structure or ground state is in some doubt; see the notes after the results.", "structure": {"cell": {"a": 3.063, "c": 12.171}, "sites": [["Ti", "1a", 0, 0, 0], ["Ti", "2g", 0, 0, 0.2544], ["Mn", "1b", 0, 0, 0.5], ["Ru", "2h", 0.5, 0.5, 0.1248], ["Ru", "2h", 0.5, 0.5, 0.3722]], "relaxed_in": "r²SCAN", "starting_structure": "a calculated one from the Alexandria database"}, "values": {"filled_shells": {"Ti 3d": {"electrons_per_atom": 2.8, "centre_eV": -2.5, "lower_mark_eV": -4.3, "upper_mark_eV": -0.8}, "Mn 3d": {"electrons_per_atom": 5.5, "centre_eV": -2.78, "lower_mark_eV": -4.4, "upper_mark_eV": -0.8}, "Ru 4d": {"electrons_per_atom": 7.4, "centre_eV": -2.64, "lower_mark_eV": -4.3, "upper_mark_eV": -1.0}}, "states_at_the_fermi_level_per_eV_per_atom": 0.45, "mean_states_per_eV_per_atom_in_ranges_from_the_fermi_level": {"−1.5 to 0 eV": 0.91, "−0.3 to 0 eV": 0.49, "0 to 0.3 eV": 0.35, "0 to 1.5 eV": 0.7}, "shares_at_the_fermi_level_percent": {"Ru 4d": 39, "Ti 3d": 26, "Mn 3d": 12, "the rest": 23}, "states_at_the_fermi_level_per_eV_per_atom_of_its_element": {"Ti 3d": 0.32, "Mn 3d": 0.44, "Ru 4d": 0.36}}, "ground_state": {"method": "r²SCAN", "program": "our DFT code", "energy_above_hull_meV_per_atom": 10, "magnetic_order": "antiferromagnetic"}, "notes_on_the_results": {"notes": ["Within 1.5 eV of the Fermi level the density of states, per eV and atom and averaged over about 0.1 eV, is highest (2.03) at +1.40 eV. Within 1.5 eV of the Fermi level it is lowest (0.28) at +0.90 eV.", "The remaining notes are on the crystal's structure and ground state.", "In its magnetic order, a distortion shifts atoms by up to 0.02 Å, which is averaged out in the structure that is given."]}, "run_times": {"this_property": ["Our DFT code, r²SCAN single point with density of states (32 atoms, 96 k-points, 720-point k-mesh for the density of states, spin-polarised): 6.3 min on 16 vCPUs (AMD EPYC)."]}}